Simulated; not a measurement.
{"formula": "RbPuNbO6", "space_group": "C2", "property": "magnetic ordering temperature, exchange couplings and magnons", "method": {"name": "r²SCAN+U (U = 1 eV on Pu) fit to collinear orders' energies, with a classical Monte Carlo", "program": "The DFT code and UppASD 6.0.2", "known_error": "Our tests had too few crystals with such spins to give its error."}, "notes": ["These values belong to the calculated collinear order, which may well not be the real one, and another order would have others.", "The couplings are from the energies of collinear orders, with the relaxed crystal held. 20 runs were made, in cells of up to 36 atoms. The k-meshes have 18 to 36 points.", "The Curie–Weiss temperature is much rougher than an ordering temperature, and can have the wrong sign where couplings compete.", "With the same couplings, quantum spins S would have mean-field and Curie–Weiss temperatures (S + 1)/S times as large as these classical ones.", "With a U the couplings and magnons may still be too strong. Classical spins order too low, which can hide that in the temperature.", "The remaining notes are on the crystal's structure and ground state.", "With spin–orbit coupling a gap in r²SCAN+U is usually too narrow, so it needn't be nearer the real one than the gap without.", "r²SCAN+U can choose the wrong magnetic order, or give one to a crystal that really has none."], "caution": "Some of these results are doubtful; see the notes after them.", "structure": {"cell": {"a": 5.288, "b": 10.764, "c": 6.089, "beta": 94.72}, "sites": [["Rb", "2a", 0, 0, 0], ["Pu", "2b", 0, 0.6901, 0.5], ["Nb", "2b", 0, 0.3913, 0.5], ["O", "4c", 0.132, 0.5107, 0.328], ["O", "4c", 0.2183, 0.8238, 0.3245], ["O", "4c", 0.2259, 0.1972, 0.3054]], "relaxed_in": "r²SCAN+U (U = 1 eV on Pu)", "starting_structure": "a calculated one from the Alexandria database"}, "values": {"curie_temperature_K": null}, "ground_state": {"method": "r²SCAN+U", "program": "dft", "energy_above_hull_meV_per_atom": 82, "magnetic_order": "ferromagnetic", "kind_of_order_is_decided_in_this_method": false}, "notes_on_the_results": {"notes": ["Because of the f moments of Pu, none of the figures below is given as a value.", "They are fitted to E = −Σ J e·e over pairs of unit vectors, so a positive J favours parallel spins. There are 7 couplings, out to 8.7 Å, which take in those of longer bonds. Of the couplings, 3 are too small to tell from none, and taken as none. The fit misses the energies by 0.00 meV per spin, where those energies span 0.07 meV per spin. The spins are Pu 2.0 μB, by the orders' net moments. Spin–orbit coupling is left out, and the functional describes the f moments of Pu badly, so what follows may be far from the truth.", "The chief couplings in meV, each with the first atom's number of such neighbours: Pu–Pu +0.03 (2 at 5.29 Å), 0.00 (2 at 6.09 Å), 0.00 (2 at 7.73 Å), 0.00 (4 at 8.39 Å).", "All of one atom's couplings add up to: Pu +0.06 meV.", "Cooled in UppASD, the model ends in another collinear order, under 0.01 meV per spin below this order. That gain is 7.4% of the cooled state's energy. In that state the Pu–Pu pairs at 8.39 Å that are parallel in this order have a mean cosine of −1.00.", "In a classical Monte Carlo (UppASD) the cooled state orders at 0.11 K, against 0.25 K in mean field. That state isn't the collinear order that was calculated. The Curie–Weiss temperature is +0.23 K for these classical spins.", "The remaining notes are on the crystal's structure and ground state.", "The ground state's moments on plutonium are the spins alone, without the orbital moments that spin–orbit coupling brings. The real moments on plutonium, and their order, may be quite different, or they may vanish.", "The magnetic order is undecided, since the lowest states are too close to rank with confidence.", "The gap depends on the order: in r²SCAN+U and on the same k-points, another state, with opposed spins and no net moment, has a gap that is 0.06 eV wider."]}, "run_times": {"this_property": ["r²SCAN+U single point, 6 runs (18 atoms, spin-polarised): from 23 s (30 k-points) to 37 s (36 k-points) on 4 vCPUs (AMD EPYC), summing to 3.0 min.", "r²SCAN+U single point, 14 runs (spin-polarised): from 20 s (36 atoms, 18 k-points) to 1.7 min (18 atoms, 32 k-points) on 16 vCPUs, summing to 11 min.", "UppASD, classical Heisenberg Monte Carlo temperature scan with the model's ground state (1 spin and 5 couplings per cell, supercells of some thousands of spins): 25 s on 16 vCPUs (AMD EPYC).", "Together these used 3.4 vCPU-hours."]}}